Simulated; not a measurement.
{"formula": "Pd2Pt4Au", "space_group": "C2/m", "property": "electric field gradients and quadrupole couplings", "method": {"name": "r²SCAN", "program": "our DFT code", "known_error": "These runs use's own PAW data, which differ from the ground state's."}, "notes": ["The gradients are for atoms at rest. Vzz is the tensor's principal value of largest size. A coupling is the size of eQVzz/h, for the isotope's tabulated quadrupole moment Q (Stone, IAEA, INDC(NDS)-0833, 2021). A site's number counts its element's sites in the structure's order.", "Spin–orbit coupling is left out, which can move the gradients at and beside Pt and Au. In our tests it moved some heavy elements' by next to nothing, and Bi's in Bi₂Se₃ by over half."], "caution": "Some of these results are doubtful; see the notes after them.", "values": {"sites": {"Pd": {"Vzz_1e21_V_per_m2": 1.25, "asymmetry": 0.19, "isotope": "105Pd", "quadrupole_coupling_size_MHz": 19.9, "highest_NQR_line_MHz": 5.93}, "Pt1": {"Vzz_1e21_V_per_m2": -3.94, "asymmetry": 0.27}, "Pt2": {"Vzz_1e21_V_per_m2": 1.74, "asymmetry": 0.32}, "Au": {"Vzz_1e21_V_per_m2": 1.69, "asymmetry": 0.01, "Vzz_axis": "towards a neighbouring Pd", "isotope": "197Au", "quadrupole_coupling_size_MHz": 22.3, "highest_NQR_line_MHz": 11.1}}}, "structure": {"cell": {"a": 8.802, "b": 3.949, "c": 6.289, "beta": 98.33}, "sites": [["Pd", "4i", 0.2858, 0, 0.8568], ["Pt", "4i", 0.1445, 0, 0.4322], ["Pt", "4i", 0.4292, 0, 0.2901], ["Au", "2a", 0, 0, 0]], "relaxed_in": "r²SCAN", "starting_structure": "a calculated one from the Alexandria database"}, "ground_state": {"method": "r²SCAN", "program": "our DFT code", "energy_above_hull_meV_per_atom": 40, "magnetic_order": "none"}, "notes_on_the_results": {"notes": ["At Au, a coarser mesh of k-points changes the gradient by 5%.", "By Löwdin's projections in our DFT code, Au's d orbitals hold 9.67 electrons, and dxy + dx²−y² − (dxz + dyz)/2 − dz² is 0.00, with z along the axis of Vzz. These counts move charge from anions to cations, so they compare only between sites with like neighbours, and to about 0.03 electron. A positive imbalance makes Vzz more positive, but uneven p orbitals, which aren't counted, often outweigh it.", "The gradient at Pd, Pt1 and Pt2 is what is left of large parts that cancel. In our repeats of gradients over 0.3 × 10²¹ V/m² that passed our other checks, our DFT code's and VASP's sizes differed by over a quarter at 3 of 36 sites of Pd.", "The gradient at Au is less sure than the known error says. Those of linear gold(I) were 11 to 38% too small, and those of square-planar gold(III) up to 1.9 mm/s off, most of all where the measured one is near zero.", "At Pd, Pt1 and Pt2, a coarser mesh of k-points may change the gradient by up to a quarter, or by 0.04 × 10²¹ V/m² where it is small.", "We haven't compared a gradient at Pt1 and Pt2 with measurement, so the known error doesn't cover it."]}, "run_times": {"this_property": ["Our DFT code, r²SCAN single point with electric field gradients (7 atoms, 3,750 k-points): 51 s on 16 vCPUs (Intel Xeon).", "Our DFT code, r²SCAN single point with electric field gradients on a coarser k-mesh as a check (7 atoms, 1,920 k-points): 1.9 min on 4 vCPUs (Intel Xeon).", "Our DFT code, r²SCAN single point (7 atoms, 810 k-points): 44 s on 4 vCPUs (AMD EPYC).", "Together these used 24 vCPU-minutes."]}}